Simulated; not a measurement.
{"formula": "YPt6Cu", "space_group": "P4/mmm", "property": "orbital make-up of the electronic states", "method": {"name": "r²SCAN, with Löwdin's projections of the states", "program": "our DFT code", "known_error": "In our tests on 61 crystals, our DFT code and VASP agreed within 0.05 eV on a centre and 1 point on a share nine times in ten, but another choice of orbitals often changes a share by 10 to 60% of itself, and typically moves a centre by 0.1 eV, or by 0.3 for an early metal's d and 0.7 for a metal's p."}, "notes": ["Our DFT code projects the states on free atoms' orbitals, made orthogonal by Löwdin's method, and our own script averages over energy, so counts and shares are approximate.", "A shell's centre is the mean energy of the middle 80% of its filled states, over all its element's atoms, and its marks are the means around their 10% and 90% points. Its count includes its share of the bonds, so a formally empty shell has one too.", "Energies are from the Fermi level, and states are counted down to −12 eV, or −17 for Y 4d. A shell may have gaps between its marks, so its centre is a mean and needn't be a level. Weight in a distant band can pull a mark far out, and the centre too.", "Densities of states are of both spins, and are converged to about 5%, except beside narrow peaks and in dips. Those at the Fermi level are averaged over about 0.1 eV, so beside a steep edge they take in its tail.", "The rest of the states lies in shells that aren't named, such as most elements' outer s, or in no orbital, as between the atoms. Most metals' empty p shells aren't projected on, so their neighbours' counts and shares take in part of that weight.", "The d shell of Y is wide enough to take in part of the neighbours' states, so its weight in the filled states and at the Fermi level can be too high.", "These states are calculated without spin–orbit coupling, which would split Pt 5d."], "values": {"filled_shells": {"Y 4d": {"electrons_per_atom": 2.2, "centre_eV": -3.48, "lower_mark_eV": -5.9, "upper_mark_eV": -0.9}, "Pt 5d": {"electrons_per_atom": 9.0, "centre_eV": -3.24, "lower_mark_eV": -5.5, "upper_mark_eV": -0.9}, "Cu 3d": {"electrons_per_atom": 9.8, "centre_eV": -2.11, "lower_mark_eV": -4.0, "upper_mark_eV": -0.9}}, "states_at_the_fermi_level_per_eV_per_atom": 0.97, "mean_states_per_eV_per_atom_in_ranges_from_the_fermi_level": {"−1.5 to 0 eV": 1.18, "−0.3 to 0 eV": 0.81, "0 to 0.3 eV": 0.86, "0 to 1.5 eV": 0.33}, "shares_at_the_fermi_level_percent": {"Pt 5d": 77, "Y 4d": 6, "Cu 3d": 5, "the rest": 13}, "states_at_the_fermi_level_per_eV_per_atom_of_its_element": {"Y 4d": 0.44, "Pt 5d": 1.0, "Cu 3d": 0.37}}, "structure": {"cell": {"a": 3.993, "c": 7.952}, "sites": [["Y", "1a", 0, 0, 0], ["Pt", "1c", 0.5, 0.5, 0], ["Pt", "1d", 0.5, 0.5, 0.5], ["Pt", "4i", 0, 0.5, 0.2671], ["Cu", "1b", 0, 0, 0.5]], "relaxed_in": "r²SCAN", "starting_structure": "a calculated one from the Alexandria database"}, "ground_state": {"method": "r²SCAN", "program": "our DFT code", "energy_above_hull_meV_per_atom": 35, "magnetic_order": "none"}, "notes_on_the_results": {"notes": ["Within 1.5 eV of the Fermi level the density of states, per eV and atom and averaged over about 0.1 eV, is highest (1.91) at −1.05 eV. Within 1.5 eV of the Fermi level it is lowest (0.093) at +0.95 eV."]}, "run_times": {"this_property": ["Our DFT code, r²SCAN single point with density of states (8 atoms, 405 k-points, 2,601-point k-mesh for the density of states): 16 s on 16 vCPUs (AMD EPYC)."]}}